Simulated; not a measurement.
{"formula": "Y3Cr8Al28", "space_group": "C2/m", "property": "Bader charges", "method": {"name": "r²SCAN, with Bader's analysis of the density", "program": "our DFT code", "known_error": "In our tests on over 100 crystals, our DFT code's and VASP's mean charges of an element differed by 0.01 e in the median, and by about 0.3 e at most, in perchlorates, where our DFT code's match a calculation with all the electrons."}, "notes": ["Sites are numbered by element in the order of the structure's list, and are given only where an element's atoms differ by 0.05 e or more.", "A Bader charge is not an oxidation state: in a salt it's usually smaller, and in an alloy it also counts how the atoms share the space.", "Our own script averages the atoms' charges, and gives any maximum of the density on a bond between two like atoms of a non-metal or metalloid to those atoms.", "Electrons between the atoms, as in an electride, count as an atom's unless the density has a maximum there.", "The remaining notes are on the crystal's structure and ground state.", "r²SCAN puts the magnetic metals Cr, Fe and Co too low in energy beside many of their compounds, so one that has been made can seem unstable, most of all where that element is among its competing phases.", "r²SCAN can give a metal moments that are too large, or that the real one lacks, and can choose the wrong order."], "values": {"mean_charges_e": {"Y": 1.58, "Cr": -0.65, "Al": 0.02}, "charges_of_unlike_sites_e": {"Cr1": -0.54, "Cr2": -0.83, "Cr3": -0.62, "Al1": -0.49, "Al2": -0.45, "Al3": -0.12, "Al4": -0.05, "Al5": 0.14, "Al6": 0.22, "Al7": -0.02, "Al8": -0.02, "Al9": 0.14}, "mean_basin_volumes_Å3": {"Y": 16.1, "Cr": 17.1, "Al": 16.1}}, "structure": {"cell": {"a": 5.197, "b": 12.822, "c": 19.231, "beta": 96.9}, "sites": [["Y", "2a", 0, 0, 0], ["Y", "4i", 0.3274, 0, 0.6634], ["Cr", "4e", 0.25, 0.25, 0], ["Cr", "4i", 0.3346, 0, 0.1662], ["Cr", "8j", 0.0817, 0.248, 0.6682], ["Al", "2c", 0, 0, 0.5], ["Al", "2d", 0, 0.5, 0.5], ["Al", "4i", 0.1652, 0, 0.8332], ["Al", "8j", 0.0314, 0.3869, 0.0737], ["Al", "8j", 0.0654, 0.1766, 0.1156], ["Al", "8j", 0.1052, 0.3235, 0.2178], ["Al", "8j", 0.1413, 0.1127, 0.2595], ["Al", "8j", 0.2039, 0.1118, 0.4032], ["Al", "8j", 0.2214, 0.3184, 0.4467]], "relaxed_in": "r²SCAN", "starting_structure": "a calculated one from the Materials Project"}, "ground_state": {"method": "r²SCAN", "program": "our DFT code", "energy_above_hull_meV_per_atom": 53, "magnetic_order": "antiferromagnetic"}, "run_times": {"this_property": ["Our DFT code, r²SCAN single point with Bader charges (78 atoms, 80 k-points, spin-polarised): 9.0 min on 16 vCPUs (AMD EPYC)."]}}